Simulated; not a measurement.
{"formula": "ZnSb2F8", "space_group": "C2/m", "property": "infrared spectrum", "method": {"name": "r²SCAN+rVV10, from the harmonic vibrations at Γ and the Born charges, with the response to a field in r²SCAN", "program": "dft", "known_error": "In our tests of r²SCAN on 200 measured infrared and Raman lines of 41 crystals, half of the frequencies were within 1.6% and nine in ten within 7%, soft ones worst, but no intensity was compared with a measurement."}, "notes": ["By symmetry, the optical modes are 9Ag + 6Bg, seen in Raman spectra alone; and 6Au + 9Bu, seen in infrared spectra alone.", "Only a few kinds of bond are examined in naming a mode's motion, so it may also stretch others.", "The lines are at their harmonic, transverse frequencies. Stability away from Γ wasn't calculated. Intensities are areas, averaged over directions and for a mole of the formula as it's written. A relative one has the largest as 100, and is null where symmetry forbids the line. Brackets give the direction of the field that is absorbed. Only the main shares of the kinetic energy are given.", "The values leave out spin–orbit coupling.", "The remaining notes are on the crystal's structure and ground state.", "The gap of a halide in r²SCAN+rVV10 is typically 25 to 35% too narrow, by our tests."], "structure": {"cell": {"a": 9.212, "b": 6.92, "c": 5.092, "beta": 107.15}, "sites": [["Zn", "2a", 0, 0, 0], ["Sb", "4i", 0.337, 0, 0.688], ["F", "4i", 0.1293, 0, 0.7305], ["F", "4i", 0.3919, 0, 0.0964], ["F", "8j", 0.142, 0.1985, 0.229]], "relaxed_in": "r²SCAN+rVV10", "starting_structure": "a calculated one from the Alexandria database"}, "values": {"infrared_active_lines": 15, "strongest_line_cm-1": 331, "its_intensity_km_per_mol": 820, "total_intensity_km_per_mol": 3955, "highest_polar_longitudinal_frequency_cm-1": 596, "lines": [{"frequency_cm-1": 67, "symmetry": "Bg", "relative_intensity": null, "raman_active": true, "kinetic_energy": "F 97%"}, {"frequency_cm-1": 100, "symmetry": "Au (∥ b)", "relative_intensity": 2, "raman_active": false, "kinetic_energy": "F 88%"}, {"frequency_cm-1": 105, "symmetry": "Ag", "relative_intensity": null, "raman_active": true, "kinetic_energy": "Sb 72%, F 28%"}, {"frequency_cm-1": 109, "symmetry": "Au (∥ b)", "relative_intensity": 34, "raman_active": false, "kinetic_energy": "F 83%"}, {"frequency_cm-1": 114, "symmetry": "Bg", "relative_intensity": null, "raman_active": true, "kinetic_energy": "F 82%, Sb 18%"}, {"frequency_cm-1": 118, "symmetry": "Bu (⊥ b)", "relative_intensity": 41, "raman_active": false, "kinetic_energy": "F 45%, Zn 31%, Sb 24%"}, {"frequency_cm-1": 130, "symmetry": "Ag", "relative_intensity": null, "raman_active": true, "kinetic_energy": "Sb 66%, F 34%"}, {"frequency_cm-1": 133, "symmetry": "Bg", "relative_intensity": null, "raman_active": true, "kinetic_energy": "F 57%, Sb 43%"}, {"frequency_cm-1": 145, "symmetry": "Bu (⊥ b)", "relative_intensity": 0, "raman_active": false, "kinetic_energy": "F 52%, Zn 32%, Sb 16%"}, {"frequency_cm-1": 170, "symmetry": "Ag", "relative_intensity": null, "raman_active": true, "kinetic_energy": "F 81%, Sb 19%"}, {"frequency_cm-1": 182, "symmetry": "Bu (⊥ b)", "relative_intensity": 25, "raman_active": false, "kinetic_energy": "F 70%, Zn 24%"}, {"frequency_cm-1": 185, "symmetry": "Au (∥ b)", "relative_intensity": 22, "raman_active": false, "kinetic_energy": "F 81%, Zn 19%"}, {"frequency_cm-1": 206, "symmetry": "Bg", "relative_intensity": null, "raman_active": true, "kinetic_energy": "F 99%", "motion": "stretches Zn–F"}, {"frequency_cm-1": 223, "symmetry": "Ag", "relative_intensity": null, "raman_active": true, "kinetic_energy": "F 98%"}, {"frequency_cm-1": 229, "symmetry": "Bu (⊥ b)", "relative_intensity": 31, "raman_active": false, "kinetic_energy": "F 41%, Zn 38%, Sb 22%"}, {"frequency_cm-1": 234, "symmetry": "Au (∥ b)", "relative_intensity": 44, "raman_active": false, "kinetic_energy": "Zn 36%, Sb 33%, F 31%"}, {"frequency_cm-1": 255, "symmetry": "Ag", "relative_intensity": null, "raman_active": true, "kinetic_energy": "F 80%, Sb 20%"}, {"frequency_cm-1": 262, "symmetry": "Bg", "relative_intensity": null, "raman_active": true, "kinetic_energy": "F 88%"}, {"frequency_cm-1": 267, "symmetry": "Bu (⊥ b)", "relative_intensity": 12, "raman_active": false, "kinetic_energy": "F 58%, Zn 38%"}, {"frequency_cm-1": 274, "symmetry": "Au (∥ b)", "relative_intensity": 9, "raman_active": false, "kinetic_energy": "F 95%"}, {"frequency_cm-1": 279, "symmetry": "Bu (⊥ b)", "relative_intensity": 12, "raman_active": false, "kinetic_energy": "F 90%"}, {"frequency_cm-1": 285, "symmetry": "Bg", "relative_intensity": null, "raman_active": true, "kinetic_energy": "F 78%, Sb 22%", "motion": "stretches Sb–F"}, {"frequency_cm-1": 331, "symmetry": "Au (∥ b)", "relative_intensity": 100, "raman_active": false, "kinetic_energy": "F 90%", "motion": "stretches Zn–F"}, {"frequency_cm-1": 347, "symmetry": "Ag", "relative_intensity": null, "raman_active": true, "kinetic_energy": "F 100%"}, {"frequency_cm-1": 417, "symmetry": "Ag", "relative_intensity": null, "raman_active": true, "kinetic_energy": "F 95%", "motion": "stretches Sb–F and Zn–F"}, {"frequency_cm-1": 423, "symmetry": "Bu (⊥ b)", "relative_intensity": 27, "raman_active": false, "kinetic_energy": "F 95%", "motion": "stretches Sb–F"}, {"frequency_cm-1": 452, "symmetry": "Bu (⊥ b)", "relative_intensity": 56, "raman_active": false, "kinetic_energy": "F 94%", "motion": "stretches Sb–F and Zn–F"}, {"frequency_cm-1": 467, "symmetry": "Ag", "relative_intensity": null, "raman_active": true, "kinetic_energy": "F 90%", "motion": "stretches Sb–F"}, {"frequency_cm-1": 524, "symmetry": "Bu (⊥ b)", "relative_intensity": 68, "raman_active": false, "kinetic_energy": "F 89%", "motion": "stretches Sb–F"}, {"frequency_cm-1": 548, "symmetry": "Ag", "relative_intensity": null, "raman_active": true, "kinetic_energy": "F 94%", "motion": "stretches Sb–F and Zn–F"}]}, "ground_state": {"method": "r²SCAN+rVV10", "program": "dft", "energy_above_hull_meV_per_atom": 24, "magnetic_order": "none"}, "notes_on_the_results": {"notes": ["The Born charges, as means over directions and each element's atoms, are 2.63 for Zn, 3.90 for Sb and −1.30 for F. A line's dipole needn't follow from the mean Born charges, since their principal values run from 3.05 to 4.54 for Sb and from −2.47 to −0.52 for F."]}, "run_times": {"this_property": ["r²SCAN+rVV10 finite-difference Γ-point phonons with their ground state (11 atoms, 60 k-points): 28 s on 16 vCPUs (AMD EPYC).", "r²SCAN DFPT permittivity and Born charges with their ground state (11 atoms, 60 k-points, further k-points of its own for the field's response): 11 s on 16 vCPUs (AMD EPYC).", "Together these used 10 vCPU-minutes."]}}